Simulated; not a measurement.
{"formula": "Cs3Au2Br", "space_group": "P4/mmm", "property": "refractive index and optical absorption", "method": {"name": "r²SCAN with spin–orbit coupling, by independent particles, with the shift that would give HSE06's gap without the coupling, and without excitons, local fields or phonons", "program": "dft", "known_error": "In our tests it missed 15 measured gaps of compounds of Tl, Pb or Bi by 0.4 eV on average, mostly too low, and eight refractive indices were 4% too high."}, "notes": ["Each transition is smeared by 0.1 eV, which limits how well an onset is placed.", "The onsets share the error of HSE06's gap. In our tests on 150 semiconductors to which it gave 1 to 4 eV, HSE06 missed the measured gap by 0.3 eV on average, and was up to about 1 eV too narrow in ionic ones.", "The remaining notes are on the crystal's structure and ground state.", "In an intermetallic compound, boride, carbide or silicide of a transition metal, the gap in r²SCAN can be too wide as well as too narrow."], "structure": {"cell": {"a": 4.289, "c": 12.927}, "sites": [["Cs", "1a", 0, 0, 0], ["Cs", "2g", 0, 0, 0.3334], ["Au", "2h", 0.5, 0.5, 0.1635], ["Br", "1d", 0.5, 0.5, 0.5]], "relaxed_in": "r²SCAN", "starting_structure": "a calculated one from the Alexandria database"}, "values": {"refractive_index_at_long_wavelengths": 2.19, "electronic_permittivity": 4.81, "refractive_index_at_589_nm": 2.47, "refractive_index_at_589_nm_by_polarisation": {"across c": 2.51, "along c": 2.38}, "birefringence_at_long_wavelengths": 0.04, "birefringence_at_589_nm": 0.133, "abbe_number": null, "onset_of_direct_absorption_at_1_per_μm_eV": 2.3, "onset_above_band_gap_eV": 0.34, "onset_of_direct_absorption_at_10_per_μm_eV": 2.73, "direct_absorption_at_589_nm_per_μm": 0, "efficiency_of_an_ideal_solar_cell_0.5_μm_thick_by_direct_absorption_percent": 13.6}, "ground_state": {"method": "r²SCAN", "program": "dft", "energy_above_hull_meV_per_atom": 8, "magnetic_order": "none"}, "notes_on_the_results": {"notes": ["Every transition is moved up by 0.03 eV, which without the coupling would make the least direct gap 2.59 eV, as in HSE06. The coupling narrows r²SCAN's least direct gap by 0.35 eV, to 2.21 eV, which the shift makes 2.24 eV. It narrows r²SCAN's band gap by 0.04 eV, and the same change turns the 2.01 eV in HSE06 into 1.97 eV.", "Some polarisation reaches 1 per μm at 2.28 eV, and at 2.42 eV all of them do, a spread of 0.13 eV. By axis, it is first reached at 2.28 eV across c and 2.42 eV along c.", "Up to 9 eV, the mean ε₂, smoothed by 0.1 eV, has a peak of 6.5 at 3.9 eV.", "The mean index rises by 0.3501 from 656 to 486 nm, for an Abbe number of 4.2, which doesn't count, since the crystal absorbs at or near those wavelengths.", "Sunlight (AM1.5G) offers 15.4 mA/cm² above the band gap of 1.97 eV, of which a film 500 nm thick on a mirror, with no reflection at its front, absorbs 8.9 by direct transitions. With only the radiative loss of a perfect absorber with that gap, a film's efficiency would be 13.6%.", "Without the coupling, by the same functional and shift, absorption would reach 1 per μm at 2.59 eV, which is 0.58 eV above its band gap of 2.01 eV; the spread between polarisations would be 0.15 eV; the index at 589 nm would be 2.41; a film's efficiency would be 7.8%."]}, "run_times": {"this_property": ["r²SCAN single point, 2 runs (6 atoms): 6 s (36 k-points) and 14 s (144 k-points) on 4 vCPUs.", "HSE06 single point with band energies (6 atoms, 36 k-points, bands at 2 k-points): 10 s on 16 vCPUs (AMD EPYC).", "r²SCAN+SOC single point with band energies (6 atoms, 36 k-points, with a search for the band edges over many further k-points): 10 s on 16 vCPUs (AMD EPYC).", "r²SCAN+SOC single point with independent-particle optics (6 atoms, 72 k-points, 9,000-point k-mesh for the optics, 154 bands): 9.2 min on 16 vCPUs (Intel Xeon).", "r²SCAN single point with independent-particle optics (6 atoms, 72 k-points, 9,000-point k-mesh for the optics, 77 bands): 62 s on 16 vCPUs (AMD EPYC).", "r²SCAN single point with independent-particle optics (6 atoms, 100 k-points, 50-point k-mesh for the optics, 77 bands, k·p interpolation between the k-points): 28 s on 4 vCPUs (Intel Xeon).", "Together these used 2.9 vCPU-hours."]}}